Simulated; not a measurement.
{"formula": "Mg3MnRh4", "space_group": "Pmmm", "property": "altermagnetism and spin splitting", "method": {"name": "r²SCAN", "program": "dft", "known_error": "Its classing of a given order agreed with a second analysis for all 137 antiferromagnets in our tests, so it is as sure as the calculated order and structure."}, "notes": ["These values belong to the calculated collinear order, which may well not be the real one, and another order would have others.", "The remaining notes are on the crystal's structure and ground state.", "r²SCAN can give a metal moments that are too large, or that the real one lacks, and can choose the wrong order."], "caution": "The crystal's structure or ground state is in some doubt; see the notes after the results.", "values": {"is_altermagnet": false, "largest_spin_moment_within_a_sphere_μB": 3.75}, "structure": {"cell": {"a": 3.071, "b": 4.341, "c": 8.68}, "sites": [["Mg", "1a", 0, 0, 0], ["Mg", "2r", 0, 0.5, 0.2504], ["Mn", "1c", 0, 0, 0.5], ["Rh", "1f", 0.5, 0.5, 0], ["Rh", "1h", 0.5, 0.5, 0.5], ["Rh", "2s", 0.5, 0, 0.2585]], "relaxed_in": "r²SCAN", "starting_structure": "a calculated one from the Alexandria database"}, "ground_state": {"method": "r²SCAN", "program": "dft", "energy_above_hull_meV_per_atom": 2, "magnetic_order": "antiferromagnetic"}, "notes_on_the_results": {"notes": ["In the calculated order, spins are opposed in half of the Mn–Mn pairs at 3.07 Å and in none at 4.34 Å. The real crystal's pattern can be another.", "It isn't an altermagnet, since a translation takes one spin's atoms to the other's, which makes the two spins' bands the same at every k-point. None of the orders that were searched is one.", "The remaining notes are on the crystal's structure and ground state.", "A non-collinear magnetic order, of which none was calculated, is likely to be lower."]}}